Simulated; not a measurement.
{"material": "amorphous Hf₁O₁.₂₂N₀.₅₂ on GaN", "family": "amorphous insulators on GaN and silicon carbide", "design": {"channel": "GaN", "host": "Hf", "guest": null, "share": 0.4, "nitrogen": 0.3}, "what": "one periodic stack of amorphous Hf₁O₁.₂₂N₀.₅₂ and GaN(0001), with two interfaces", "formula": "Ga120Hf40H18N144O53", "method": "Quenched from the melt with the learned potential PET-MAD, and partly relaxed in r²SCAN with the channel's inner planes held. The barriers use this stack's line-up, HSE06 edges for the channel, and dielectric-dependent PBE0 edges for the vibrating glass. The channel is two mirrored halves, whose backs are capped with hydrogen and face each other across a gap.", "check_against_measurements": {"summary": "Barriers for holes were compared with 18 photoemission values from three groups, mostly of simple oxides on GaN. A change of insulator within one group's values was 0.63 eV off, against 1.03 eV for predicting no change, but among the metal oxides alone it was hardly better than predicting no change. Barriers for electrons failed the same check (1.6 eV off, no better than no change), and oxynitrides, the interface's own dipole and the other properties are unchecked.", "properties": {"barrier for holes": {"bar": "missed, with an error in a change of 0.63 eV, where 0.5 was allowed and predicting no change gives 1.03", "least_change_taken_as_resolved": "0.65 eV"}}, "failed": {"barrier for electrons": "an error in a change of 1.63 eV, against a bar of 0.50 and 1.60 for predicting no change"}}, "caveats": ["The hybrid's gaps of these glasses can miss those of real films by about 2 eV either way. Silica's is 9.9 eV against a measured 8.9 (Afanas'ev and Stesmans, 2000), and MgO's barriers on GaN are 2.3 eV for holes and 0.1 for electrons, against a measured 1.2 and 2.8 (Supardan and colleagues, 2019)."], "caution": "Some of these results are doubtful; see the notes after them.", "against_photoemission": "This very pair wasn't compared. In the check's HfO₂ on GaN, the barrier for holes is 0.31 eV above the median of 2 series of measurements (whose values span 1.3 eV). Nitrogen moves the valence edge, and this design may miss by another amount.", "quench_ps": 13.8, "barriers_ev": {"electrons": 0.775, "holes": 0.386}, "r2scan_gap_at_one_k_point_ev": 2.429, "largest_force_left_ev_angstrom": 0.081, "structure_from_learned_potential": {"lattice_angstrom": [[9.567, 5.524, 0.0], [-9.567, 5.524, 0.0], [0.0, 0.0, 44.648]], "sites_fractional": [["Ga", 0.9945, 0.4968, 0.6277], ["Ga", 0.1604, 0.8297, 0.6287], ["Ga", 0.9954, 0.999, 0.6287], ["Ga", 0.1623, 0.3299, 0.628], ["Ga", 0.3284, 0.6606, 0.6254], ["Ga", 0.3259, 0.1646, 0.6297], ["Ga", 0.4959, 0.4952, 0.6269], ["Ga", 0.6604, 0.8284, 0.6279], ["Ga", 0.4915, 0.9934, 0.6291], ["Ga", 0.6633, 0.3295, 0.6299], ["Ga", 0.8295, 0.6625, 0.628], ["Ga", 0.8258, 0.1604, 0.6283], ["N", 0.1611, 0.6632, 0.6138], ["N", 0.3282, 0.9983, 0.6144], ["N", 0.1616, 0.1644, 0.6139], ["N", 0.3292, 0.494, 0.6131], ["N", 0.4947, 0.8302, 0.6134], ["N", 0.4966, 0.328, 0.6143], ["N", 0.6625, 0.6631, 0.6135], ["N", 0.8273, 0.9959, 0.6138], ["N", 0.6597, 0.1612, 0.6146], ["N", 0.8284, 0.495, 0.6139], ["N", 0.9949, 0.8316, 0.6137], ["N", 0.9937, 0.3286, 0.6147], ["Ga", 0.1656, 0.6667, 0.57], ["Ga", 0.3328, 0.0001, 0.5707], ["Ga", 0.1663, 0.1661, 0.5703], ["Ga", 0.3331, 0.4988, 0.5696], ["Ga", 0.5, 0.8339, 0.5699], ["Ga", 0.4997, 0.3321, 0.5706], ["Ga", 0.6666, 0.6666, 0.57], ["Ga", 0.833, 0.9996, 0.5702], ["Ga", 0.6657, 0.1661, 0.5707], ["Ga", 0.8323, 0.4991, 0.5703], ["Ga", 0.9995, 0.8334, 0.5703], ["Ga", 0.9991, 0.3324, 0.5704], ["N", 0.0, 0.5, 0.5559], ["N", 0.1667, 0.8333, 0.5559], ["N", 0.0, 0.0, 0.5559], ["N", 0.1667, 0.3333, 0.5559], ["N", 0.3333, 0.6667, 0.5559], ["N", 0.3333, 0.1667, 0.5559], ["N", 0.5, 0.5, 0.5559], ["N", 0.6667, 0.8333, 0.5559], ["N", 0.5, 0.0, 0.5559], ["N", 0.6667, 0.3333, 0.5559], ["N", 0.8333, 0.6667, 0.5559], ["N", 0.8333, 0.1667, 0.5559], ["Ga", 0.0, 0.5, 0.5121], ["Ga", 0.1667, 0.8333, 0.5121], ["Ga", 0.0, 0.0, 0.5121], ["Ga", 0.1667, 0.3333, 0.5121], ["Ga", 0.3333, 0.6667, 0.5121], ["Ga", 0.3333, 0.1667, 0.5121], ["Ga", 0.5, 0.5, 0.5121], ["Ga", 0.6667, 0.8333, 0.5121], ["Ga", 0.5, 0.0, 0.5121], ["Ga", 0.6667, 0.3333, 0.5121], ["Ga", 0.8333, 0.6667, 0.5121], ["Ga", 0.8333, 0.1667, 0.5121], ["N", 0.1667, 0.6667, 0.4977], ["N", 0.3333, 1.0, 0.4977], ["N", 0.1667, 0.1667, 0.4977], ["N", 0.3333, 0.5, 0.4977], ["N", 0.5, 0.8333, 0.4977], ["N", 0.5, 0.3333, 0.4977], ["N", 0.6667, 0.6667, 0.4977], ["N", 0.8333, 1.0, 0.4977], ["N", 0.6667, 0.1667, 0.4977], ["N", 0.8333, 0.5, 0.4977], ["N", 0.0, 0.8333, 0.4977], ["N", 1.0, 0.3333, 0.4977], ["Ga", 0.1667, 0.6667, 0.4539], ["Ga", 0.3333, 1.0, 0.4539], ["Ga", 0.1667, 0.1667, 0.4539], ["Ga", 0.3333, 0.5, 0.4539], ["Ga", 0.5, 0.8333, 0.4539], ["Ga", 0.5, 0.3333, 0.4539], ["Ga", 0.6667, 0.6667, 0.4539], ["Ga", 0.8333, 1.0, 0.4539], ["Ga", 0.6667, 0.1667, 0.4539], ["Ga", 0.8333, 0.5, 0.4539], ["Ga", 0.0, 0.8333, 0.4539], ["Ga", 1.0, 0.3333, 0.4539], ["N", 0.0, 0.5, 0.4396], ["N", 0.1667, 0.8333, 0.4396], ["N", 0.0, 0.0, 0.4396], ["N", 0.1667, 0.3333, 0.4396], ["N", 0.3333, 0.6667, 0.4396], ["N", 0.3333, 0.1667, 0.4396], ["N", 0.5, 0.5, 0.4396], ["N", 0.6667, 0.8333, 0.4396], ["N", 0.5, 0.0, 0.4396], ["N", 0.6667, 0.3333, 0.4396], ["N", 0.8333, 0.6667, 0.4396], ["N", 0.8333, 0.1667, 0.4396], ["Ga", 0.0, 0.5, 0.3957], ["Ga", 0.1667, 0.8333, 0.3957], ["Ga", 0.0, 0.0, 0.3957], ["Ga", 0.1667, 0.3333, 0.3957], ["Ga", 0.3333, 0.6667, 0.3957], ["Ga", 0.3333, 0.1667, 0.3957], ["Ga", 0.5, 0.5, 0.3957], ["Ga", 0.6667, 0.8333, 0.3957], ["Ga", 0.5, 0.0, 0.3957], ["Ga", 0.6667, 0.3333, 0.3957], ["Ga", 0.8333, 0.6667, 0.3957], ["Ga", 0.8333, 0.1667, 0.3957], ["N", 0.1667, 0.6667, 0.3814], ["N", 0.3333, 1.0, 0.3814], ["N", 0.1667, 0.1667, 0.3814], ["N", 0.3333, 0.5, 0.3814], ["N", 0.5, 0.8333, 0.3814], ["N", 0.5, 0.3333, 0.3814], ["N", 0.6667, 0.6667, 0.3814], ["N", 0.8333, 1.0, 0.3814], ["N", 0.6667, 0.1667, 0.3814], ["N", 0.8333, 0.5, 0.3814], ["N", 0.0, 0.8333, 0.3814], ["N", 1.0, 0.3333, 0.3814], ["H", 0.3333, 1.0, 0.3586], ["H", 0.1667, 0.1667, 0.3586], ["H", 0.3333, 0.5, 0.3586], ["H", 0.5, 0.8333, 0.3586], ["H", 0.6667, 0.6667, 0.3586], ["H", 0.6667, 0.1667, 0.3586], ["H", 0.8333, 0.5, 0.3586], ["H", 0.0, 0.8333, 0.3586], ["H", 1.0, 0.3333, 0.3586], ["Ga", 0.9957, 0.5018, 0.001], ["Ga", 0.1606, 0.8316, 0.0011], ["Ga", 0.9957, 0.0002, 0.9989], ["Ga", 0.1622, 0.333, 0.0002], ["Ga", 0.3342, 0.6682, 0.0008], ["Ga", 0.3297, 0.1718, 0.0015], ["Ga", 0.4961, 0.5, 0.9979], ["Ga", 0.6645, 0.8327, 0.9993], ["Ga", 0.5013, 0.0011, 0.0011], ["Ga", 0.6632, 0.3315, 0.0008], ["Ga", 0.8303, 0.6664, 0.9994], ["Ga", 0.8294, 0.1673, 1.0], ["N", 0.1667, 0.6683, 0.0144], ["N", 0.3297, 0.0016, 0.0133], ["N", 0.1615, 0.1664, 0.0146], ["N", 0.3312, 0.4996, 0.0142], ["N", 0.4994, 0.8334, 0.0142], ["N", 0.4968, 0.3354, 0.0145], ["N", 0.6626, 0.665, 0.0137], ["N", 0.8283, 0.999, 0.0143], ["N", 0.6645, 0.167, 0.015], ["N", 0.8303, 0.5007, 0.0147], ["N", 0.996, 0.8335, 0.0143], ["N", 0.9972, 0.3358, 0.0145], ["Ga", 0.1669, 0.6668, 0.0584], ["Ga", 0.3329, 0.0004, 0.058], ["Ga", 0.1656, 0.1663, 0.0582], ["Ga", 0.3336, 0.4997, 0.0579], ["Ga", 0.5005, 0.8332, 0.0582], ["Ga", 0.4999, 0.3344, 0.0582], ["Ga", 0.666, 0.6663, 0.0576], ["Ga", 0.8325, 0.9996, 0.0578], ["Ga", 0.6672, 0.167, 0.0584], ["Ga", 0.8331, 0.5004, 0.0583], ["Ga", 0.9991, 0.8335, 0.058], ["Ga", 0.9997, 0.3335, 0.0581], ["N", 0.0, 0.5, 0.0725], ["N", 0.1667, 0.8333, 0.0725], ["N", 0.0, 0.0, 0.0725], ["N", 0.1667, 0.3333, 0.0725], ["N", 0.3333, 0.6667, 0.0725], ["N", 0.3333, 0.1667, 0.0725], ["N", 0.5, 0.5, 0.0725], ["N", 0.6667, 0.8333, 0.0725], ["N", 0.5, 0.0, 0.0725], ["N", 0.6667, 0.3333, 0.0725], ["N", 0.8333, 0.6667, 0.0725], ["N", 0.8333, 0.1667, 0.0725], ["Ga", 0.0, 0.5, 0.1163], ["Ga", 0.1667, 0.8333, 0.1163], ["Ga", 0.0, 0.0, 0.1163], ["Ga", 0.1667, 0.3333, 0.1163], ["Ga", 0.3333, 0.6667, 0.1163], ["Ga", 0.3333, 0.1667, 0.1163], ["Ga", 0.5, 0.5, 0.1163], ["Ga", 0.6667, 0.8333, 0.1163], ["Ga", 0.5, 0.0, 0.1163], ["Ga", 0.6667, 0.3333, 0.1163], ["Ga", 0.8333, 0.6667, 0.1163], ["Ga", 0.8333, 0.1667, 0.1163], ["N", 0.1667, 0.6667, 0.1307], ["N", 0.3333, 1.0, 0.1307], ["N", 0.1667, 0.1667, 0.1307], ["N", 0.3333, 0.5, 0.1307], ["N", 0.5, 0.8333, 0.1307], ["N", 0.5, 0.3333, 0.1307], ["N", 0.6667, 0.6667, 0.1307], ["N", 0.8333, 1.0, 0.1307], ["N", 0.6667, 0.1667, 0.1307], ["N", 0.8333, 0.5, 0.1307], ["N", 0.0, 0.8333, 0.1307], ["N", 1.0, 0.3333, 0.1307], ["Ga", 0.1667, 0.6667, 0.1745], ["Ga", 0.3333, 1.0, 0.1745], ["Ga", 0.1667, 0.1667, 0.1745], ["Ga", 0.3333, 0.5, 0.1745], ["Ga", 0.5, 0.8333, 0.1745], ["Ga", 0.5, 0.3333, 0.1745], ["Ga", 0.6667, 0.6667, 0.1745], ["Ga", 0.8333, 1.0, 0.1745], ["Ga", 0.6667, 0.1667, 0.1745], ["Ga", 0.8333, 0.5, 0.1745], ["Ga", 0.0, 0.8333, 0.1745], ["Ga", 1.0, 0.3333, 0.1745], ["N", 0.0, 0.5, 0.1888], ["N", 0.1667, 0.8333, 0.1888], ["N", 0.0, 0.0, 0.1888], ["N", 0.1667, 0.3333, 0.1888], ["N", 0.3333, 0.6667, 0.1888], ["N", 0.3333, 0.1667, 0.1888], ["N", 0.5, 0.5, 0.1888], ["N", 0.6667, 0.8333, 0.1888], ["N", 0.5, 0.0, 0.1888], ["N", 0.6667, 0.3333, 0.1888], ["N", 0.8333, 0.6667, 0.1888], ["N", 0.8333, 0.1667, 0.1888], ["Ga", 0.0, 0.5, 0.2327], ["Ga", 0.1667, 0.8333, 0.2327], ["Ga", 0.0, 0.0, 0.2327], ["Ga", 0.1667, 0.3333, 0.2327], ["Ga", 0.3333, 0.6667, 0.2327], ["Ga", 0.3333, 0.1667, 0.2327], ["Ga", 0.5, 0.5, 0.2327], ["Ga", 0.6667, 0.8333, 0.2327], ["Ga", 0.5, 0.0, 0.2327], ["Ga", 0.6667, 0.3333, 0.2327], ["Ga", 0.8333, 0.6667, 0.2327], ["Ga", 0.8333, 0.1667, 0.2327], ["N", 0.1667, 0.6667, 0.247], ["N", 0.3333, 1.0, 0.247], ["N", 0.1667, 0.1667, 0.247], ["N", 0.3333, 0.5, 0.247], ["N", 0.5, 0.8333, 0.247], ["N", 0.5, 0.3333, 0.247], ["N", 0.6667, 0.6667, 0.247], ["N", 0.8333, 1.0, 0.247], ["N", 0.6667, 0.1667, 0.247], ["N", 0.8333, 0.5, 0.247], ["N", 0.0, 0.8333, 0.247], ["N", 1.0, 0.3333, 0.247], ["H", 0.3333, 1.0, 0.2699], ["H", 0.1667, 0.1667, 0.2699], ["H", 0.3333, 0.5, 0.2699], ["H", 0.5, 0.8333, 0.2699], ["H", 0.6667, 0.6667, 0.2699], ["H", 0.6667, 0.1667, 0.2699], ["H", 0.8333, 0.5, 0.2699], ["H", 0.0, 0.8333, 0.2699], ["H", 1.0, 0.3333, 0.2699], ["O", 0.0574, 0.1692, 0.8459], ["N", 0.191, 0.0165, 0.7862], ["Hf", 0.158, 0.5046, 0.6949], ["O", 0.5208, 0.9884, 0.8454], ["Hf", 0.833, 0.8398, 0.934], ["O", 0.279, 0.6897, 0.7189], ["O", 0.9731, 0.346, 0.8519], ["Hf", 0.7052, 0.7765, 0.8189], ["O", 0.9959, 0.4927, 0.6705], ["O", 0.7297, 0.4361, 0.8519], ["Hf", 0.3201, 0.3296, 0.9316], ["N", 0.8062, 0.8176, 0.7235], ["O", 0.8457, 0.9999, 0.9017], ["O", 0.1271, 0.0109, 0.722], ["Hf", 0.3534, 0.015, 0.8572], ["O", 0.4911, 0.162, 0.7191], ["O", 0.7683, 0.4679, 0.7784], ["O", 0.9846, 0.7766, 0.774], ["N", 0.8364, 0.5171, 0.9054], ["Hf", 0.3619, 0.1319, 0.7587], ["Hf", 0.0116, 0.985, 0.7618], ["O", 0.4968, 0.1012, 0.7808], ["N", 0.501, 0.8035, 0.894], ["Hf", 0.3375, 0.0065, 0.9431], ["Hf", 0.8368, 0.423, 0.8133], ["O", 0.433, 0.2042, 0.8382], ["Hf", 0.1561, 0.357, 0.8729], ["O", 0.4882, 0.9971, 0.9602], ["O", 0.5079, 0.6639, 0.7245], ["Hf", 0.8423, 0.4851, 0.7003], ["O", 0.1574, 0.6596, 0.9076], ["O", 0.6682, 0.6588, 0.9062], ["O", 0.6148, 0.6008, 0.8472], ["N", 0.4905, 0.4948, 0.9542], ["Hf", 0.6484, 0.8199, 0.754], ["N", 0.8338, 0.6686, 0.9564], ["O", 0.1628, 0.8403, 0.9577], ["Hf", 0.162, 0.2025, 0.7018], ["O", 0.1988, 0.7297, 0.786], ["N", 0.1599, 0.997, 0.8462], ["Hf", 0.8179, 0.9854, 0.6946], ["O", 0.0225, 0.5043, 0.7297], ["N", 0.3168, 0.1738, 0.6727], ["N", 0.8899, 0.7874, 0.8373], ["Hf", 0.9764, 0.1635, 0.9354], ["O", 0.9573, 0.1128, 0.7291], ["Hf", 0.6639, 0.4832, 0.9357], ["N", 0.1607, 0.3332, 0.9572], ["O", 0.3237, 0.6406, 0.6669], ["Hf", 0.4199, 0.4698, 0.7613], ["N", 0.3478, 0.302, 0.7288], ["Hf", 0.9154, 0.1836, 0.8172], ["Hf", 0.3042, 0.7043, 0.8773], ["Hf", 0.1681, 0.5547, 0.8062], ["O", 0.6533, 0.8106, 0.9564], ["O", 0.2407, 0.5497, 0.8474], ["O", 0.7904, 0.1163, 0.7772], ["Hf", 0.6621, 0.9833, 0.8772], ["O", 0.8235, 0.8858, 0.7821], ["N", 0.9564, 0.813, 0.8992], ["Hf", 0.505, 0.3905, 0.8573], ["O", 0.3403, 0.6577, 0.9582], ["N", 0.9778, 0.0032, 0.9571], ["O", 0.3833, 0.3015, 0.7868], ["Hf", 0.8434, 0.3538, 0.8844], ["N", 0.1522, 0.8382, 0.6709], ["O", 0.5046, 0.4889, 0.6691], ["N", 0.8275, 0.6545, 0.6705], ["N", 0.9853, 0.0082, 0.6714], ["Hf", 0.1614, 0.5058, 0.9378], ["O", 0.8423, 0.1802, 0.9594], ["Hf", 0.0854, 0.8165, 0.8163], ["O", 0.2926, 0.5168, 0.781], ["Hf", 0.6604, 0.6528, 0.6926], ["O", 0.6304, 0.9554, 0.7217], ["O", 0.7, 0.1675, 0.8929], ["O", 0.7439, 0.2168, 0.825], ["O", 0.0573, 0.1592, 0.7886], ["O", 0.3535, 0.0014, 0.9], ["Hf", 0.3122, 0.9975, 0.6919], ["O", 0.291, 0.9255, 0.7351], ["Hf", 0.6055, 0.0391, 0.8025], ["O", 0.0189, 0.5399, 0.9594], ["Hf", 0.9993, 0.683, 0.9302], ["N", 0.4739, 0.975, 0.673], ["O", 0.1596, 0.3401, 0.6699], ["Hf", 0.9511, 0.2905, 0.7489], ["N", 0.3058, 0.5057, 0.9052], ["Hf", 0.4953, 0.6694, 0.9287], ["O", 0.327, 0.1741, 0.9574], ["O", 0.3146, 0.3551, 0.8473], ["Hf", 0.7976, 0.6422, 0.8739], ["Hf", 0.4673, 0.7976, 0.6936], ["O", 0.7972, 0.2876, 0.7239], ["O", 0.4951, 0.3604, 0.901], ["Hf", 0.9866, 0.8328, 0.6907], ["Hf", 0.4943, 0.3316, 0.6963], ["O", 0.0073, 0.353, 0.9077], ["O", 0.9612, 0.6841, 0.7227], ["N", 0.9895, 0.3809, 0.7916], ["N", 0.671, 0.3231, 0.673], ["Hf", 0.2219, 0.1742, 0.8178], ["O", 0.1515, 0.2084, 0.9022], ["N", 0.6703, 0.5006, 0.7209], ["O", 0.6569, 0.3396, 0.9602], ["N", 0.6443, 0.8162, 0.6707], ["Hf", 0.9729, 0.9643, 0.8658], ["Hf", 0.1469, 0.7268, 0.7436], ["O", 0.0047, 0.6025, 0.8253], ["O", 0.2456, 0.8065, 0.8466], ["O", 0.7975, 0.1345, 0.6708], ["O", 0.1388, 0.3605, 0.7254], ["Hf", 0.6475, 0.1508, 0.6957], ["Hf", 0.7844, 0.6309, 0.7569], ["N", 0.6156, 0.6301, 0.777], ["O", 0.5663, 0.8421, 0.7932], ["N", 0.7754, 0.9711, 0.8405]]}, "structure_after_r2scan": {"lattice_angstrom": [[9.567, 5.524, 0.0], [-9.567, 5.524, 0.0], [0.0, 0.0, 44.648]], "sites_fractional": [["Ga", 0.998, 0.4977, 0.6278], ["Ga", 0.1642, 0.8308, 0.629], ["Ga", 0.9989, 0.0007, 0.6289], ["Ga", 0.1653, 0.3308, 0.6281], ["Ga", 0.3317, 0.6614, 0.6255], ["Ga", 0.3295, 0.1663, 0.6301], ["Ga", 0.4989, 0.4959, 0.6273], ["Ga", 0.6634, 0.8291, 0.6284], ["Ga", 0.4948, 0.9941, 0.6294], ["Ga", 0.6671, 0.3307, 0.6302], ["Ga", 0.8324, 0.663, 0.6282], ["Ga", 0.8287, 0.1611, 0.6281], ["N", 0.1645, 0.6639, 0.6139], ["N", 0.3316, 0.9995, 0.6146], ["N", 0.165, 0.1658, 0.6139], ["N", 0.3323, 0.4947, 0.6132], ["N", 0.4977, 0.8307, 0.6136], ["N", 0.5, 0.3295, 0.6145], ["N", 0.665, 0.6635, 0.6137], ["N", 0.8301, 0.9966, 0.6139], ["N", 0.6626, 0.1621, 0.6147], ["N", 0.8319, 0.4959, 0.614], ["N", 0.9981, 0.8326, 0.6139], ["N", 0.9966, 0.3293, 0.6147], ["Ga", 0.166, 0.6669, 0.5701], ["Ga", 0.3333, 0.0004, 0.5709], ["Ga", 0.1667, 0.1663, 0.5704], ["Ga", 0.3334, 0.4988, 0.5697], ["Ga", 0.5004, 0.834, 0.5701], ["Ga", 0.5, 0.3322, 0.5708], ["Ga", 0.6667, 0.6666, 0.5703], ["Ga", 0.8331, 0.9995, 0.5704], ["Ga", 0.6657, 0.1661, 0.5708], ["Ga", 0.8326, 0.4993, 0.5704], ["Ga", 0.9998, 0.8336, 0.5705], ["Ga", 0.9994, 0.3326, 0.5705], ["N", 0.0, 0.5, 0.5559], ["N", 0.1667, 0.8333, 0.5559], ["N", 0.0, 0.0, 0.5559], ["N", 0.1667, 0.3333, 0.5559], ["N", 0.3333, 0.6667, 0.5559], ["N", 0.3333, 0.1667, 0.5559], ["N", 0.5, 0.5, 0.5559], ["N", 0.6667, 0.8333, 0.5559], ["N", 0.5, 0.0, 0.5559], ["N", 0.6667, 0.3333, 0.5559], ["N", 0.8333, 0.6667, 0.5559], ["N", 0.8333, 0.1667, 0.5559], ["Ga", 0.0, 0.5, 0.5121], ["Ga", 0.1667, 0.8333, 0.5121], ["Ga", 0.0, 0.0, 0.5121], ["Ga", 0.1667, 0.3333, 0.5121], ["Ga", 0.3333, 0.6667, 0.5121], ["Ga", 0.3333, 0.1667, 0.5121], ["Ga", 0.5, 0.5, 0.5121], ["Ga", 0.6667, 0.8333, 0.5121], ["Ga", 0.5, 0.0, 0.5121], ["Ga", 0.6667, 0.3333, 0.5121], ["Ga", 0.8333, 0.6667, 0.5121], ["Ga", 0.8333, 0.1667, 0.5121], ["N", 0.1667, 0.6667, 0.4977], ["N", 0.3333, 1.0, 0.4977], ["N", 0.1667, 0.1667, 0.4977], ["N", 0.3333, 0.5, 0.4977], ["N", 0.5, 0.8333, 0.4977], ["N", 0.5, 0.3333, 0.4977], ["N", 0.6667, 0.6667, 0.4977], ["N", 0.8333, 1.0, 0.4977], ["N", 0.6667, 0.1667, 0.4977], ["N", 0.8333, 0.5, 0.4977], ["N", 0.0, 0.8333, 0.4977], ["N", 1.0, 0.3333, 0.4977], ["Ga", 0.1667, 0.6667, 0.4539], ["Ga", 0.3333, 1.0, 0.4539], ["Ga", 0.1667, 0.1667, 0.4539], ["Ga", 0.3333, 0.5, 0.4539], ["Ga", 0.5, 0.8333, 0.4539], ["Ga", 0.5, 0.3333, 0.4539], ["Ga", 0.6667, 0.6667, 0.4539], ["Ga", 0.8333, 1.0, 0.4539], ["Ga", 0.6667, 0.1667, 0.4539], ["Ga", 0.8333, 0.5, 0.4539], ["Ga", 0.0, 0.8333, 0.4539], ["Ga", 1.0, 0.3333, 0.4539], ["N", 0.0, 0.5, 0.4396], ["N", 0.1667, 0.8333, 0.4396], ["N", 0.0, 0.0, 0.4396], ["N", 0.1667, 0.3333, 0.4396], ["N", 0.3333, 0.6667, 0.4396], ["N", 0.3333, 0.1667, 0.4396], ["N", 0.5, 0.5, 0.4396], ["N", 0.6667, 0.8333, 0.4396], ["N", 0.5, 0.0, 0.4396], ["N", 0.6667, 0.3333, 0.4396], ["N", 0.8333, 0.6667, 0.4396], ["N", 0.8333, 0.1667, 0.4396], ["Ga", 0.0, 0.5, 0.3957], ["Ga", 0.1667, 0.8333, 0.3957], ["Ga", 0.0, 0.0, 0.3957], ["Ga", 0.1667, 0.3333, 0.3957], ["Ga", 0.3333, 0.6667, 0.3957], ["Ga", 0.3333, 0.1667, 0.3957], ["Ga", 0.5, 0.5, 0.3957], ["Ga", 0.6667, 0.8333, 0.3957], ["Ga", 0.5, 0.0, 0.3957], ["Ga", 0.6667, 0.3333, 0.3957], ["Ga", 0.8333, 0.6667, 0.3957], ["Ga", 0.8333, 0.1667, 0.3957], ["N", 0.1667, 0.6667, 0.3814], ["N", 0.3333, 1.0, 0.3814], ["N", 0.1667, 0.1667, 0.3814], ["N", 0.3333, 0.5, 0.3814], ["N", 0.5, 0.8333, 0.3814], ["N", 0.5, 0.3333, 0.3814], ["N", 0.6667, 0.6667, 0.3814], ["N", 0.8333, 1.0, 0.3814], ["N", 0.6667, 0.1667, 0.3814], ["N", 0.8333, 0.5, 0.3814], ["N", 0.0, 0.8333, 0.3814], ["N", 1.0, 0.3333, 0.3814], ["H", 0.3333, 1.0, 0.3586], ["H", 0.1667, 0.1667, 0.3586], ["H", 0.3333, 0.5, 0.3586], ["H", 0.5, 0.8333, 0.3586], ["H", 0.6667, 0.6667, 0.3586], ["H", 0.6667, 0.1667, 0.3586], ["H", 0.8333, 0.5, 0.3586], ["H", 0.0, 0.8333, 0.3586], ["H", 1.0, 0.3333, 0.3586], ["Ga", 0.0016, 0.5047, 0.0008], ["Ga", 0.1667, 0.8351, 0.0012], ["Ga", 0.0012, 0.0036, 0.9988], ["Ga", 0.1686, 0.3364, 0.9999], ["Ga", 0.3398, 0.6707, 0.0007], ["Ga", 0.3355, 0.1745, 0.0014], ["Ga", 0.5026, 0.5033, 0.9977], ["Ga", 0.6707, 0.8358, 0.9994], ["Ga", 0.5067, 0.0035, 0.0014], ["Ga", 0.6688, 0.3343, 0.0008], ["Ga", 0.8367, 0.6695, 0.9991], ["Ga", 0.8359, 0.1708, 0.9998], ["N", 0.1726, 0.6716, 0.0144], ["N", 0.3354, 0.0046, 0.0137], ["N", 0.1676, 0.1694, 0.0145], ["N", 0.3371, 0.5026, 0.0143], ["N", 0.5049, 0.8358, 0.0144], ["N", 0.5022, 0.3379, 0.0145], ["N", 0.6688, 0.6682, 0.0137], ["N", 0.8337, 0.0022, 0.0143], ["N", 0.6702, 0.1697, 0.015], ["N", 0.8359, 0.5033, 0.0146], ["N", 0.0019, 0.8367, 0.0143], ["N", 0.0033, 0.3389, 0.0145], ["Ga", 0.1675, 0.6671, 0.0582], ["Ga", 0.3334, 0.0007, 0.0581], ["Ga", 0.1661, 0.1667, 0.0581], ["Ga", 0.3341, 0.4998, 0.0578], ["Ga", 0.5011, 0.8333, 0.0582], ["Ga", 0.5004, 0.3347, 0.058], ["Ga", 0.6666, 0.6665, 0.0575], ["Ga", 0.8331, 0.0, 0.0577], ["Ga", 0.6678, 0.1674, 0.0583], ["Ga", 0.8337, 0.5008, 0.0581], ["Ga", 0.9995, 0.8337, 0.0579], ["Ga", 0.0004, 0.3339, 0.058], ["N", 0.0, 0.5, 0.0725], ["N", 0.1667, 0.8333, 0.0725], ["N", 0.0, 0.0, 0.0725], ["N", 0.1667, 0.3333, 0.0725], ["N", 0.3333, 0.6667, 0.0725], ["N", 0.3333, 0.1667, 0.0725], ["N", 0.5, 0.5, 0.0725], ["N", 0.6667, 0.8333, 0.0725], ["N", 0.5, 0.0, 0.0725], ["N", 0.6667, 0.3333, 0.0725], ["N", 0.8333, 0.6667, 0.0725], ["N", 0.8333, 0.1667, 0.0725], ["Ga", 0.0, 0.5, 0.1163], ["Ga", 0.1667, 0.8333, 0.1163], ["Ga", 0.0, 0.0, 0.1163], ["Ga", 0.1667, 0.3333, 0.1163], ["Ga", 0.3333, 0.6667, 0.1163], ["Ga", 0.3333, 0.1667, 0.1163], ["Ga", 0.5, 0.5, 0.1163], ["Ga", 0.6667, 0.8333, 0.1163], ["Ga", 0.5, 0.0, 0.1163], ["Ga", 0.6667, 0.3333, 0.1163], ["Ga", 0.8333, 0.6667, 0.1163], ["Ga", 0.8333, 0.1667, 0.1163], ["N", 0.1667, 0.6667, 0.1307], ["N", 0.3333, 1.0, 0.1307], ["N", 0.1667, 0.1667, 0.1307], ["N", 0.3333, 0.5, 0.1307], ["N", 0.5, 0.8333, 0.1307], ["N", 0.5, 0.3333, 0.1307], ["N", 0.6667, 0.6667, 0.1307], ["N", 0.8333, 1.0, 0.1307], ["N", 0.6667, 0.1667, 0.1307], ["N", 0.8333, 0.5, 0.1307], ["N", 0.0, 0.8333, 0.1307], ["N", 1.0, 0.3333, 0.1307], ["Ga", 0.1667, 0.6667, 0.1745], ["Ga", 0.3333, 1.0, 0.1745], ["Ga", 0.1667, 0.1667, 0.1745], ["Ga", 0.3333, 0.5, 0.1745], ["Ga", 0.5, 0.8333, 0.1745], ["Ga", 0.5, 0.3333, 0.1745], ["Ga", 0.6667, 0.6667, 0.1745], ["Ga", 0.8333, 1.0, 0.1745], ["Ga", 0.6667, 0.1667, 0.1745], ["Ga", 0.8333, 0.5, 0.1745], ["Ga", 0.0, 0.8333, 0.1745], ["Ga", 1.0, 0.3333, 0.1745], ["N", 0.0, 0.5, 0.1888], ["N", 0.1667, 0.8333, 0.1888], ["N", 0.0, 0.0, 0.1888], ["N", 0.1667, 0.3333, 0.1888], ["N", 0.3333, 0.6667, 0.1888], ["N", 0.3333, 0.1667, 0.1888], ["N", 0.5, 0.5, 0.1888], ["N", 0.6667, 0.8333, 0.1888], ["N", 0.5, 0.0, 0.1888], ["N", 0.6667, 0.3333, 0.1888], ["N", 0.8333, 0.6667, 0.1888], ["N", 0.8333, 0.1667, 0.1888], ["Ga", 0.0, 0.5, 0.2327], ["Ga", 0.1667, 0.8333, 0.2327], ["Ga", 0.0, 0.0, 0.2327], ["Ga", 0.1667, 0.3333, 0.2327], ["Ga", 0.3333, 0.6667, 0.2327], ["Ga", 0.3333, 0.1667, 0.2327], ["Ga", 0.5, 0.5, 0.2327], ["Ga", 0.6667, 0.8333, 0.2327], ["Ga", 0.5, 0.0, 0.2327], ["Ga", 0.6667, 0.3333, 0.2327], ["Ga", 0.8333, 0.6667, 0.2327], ["Ga", 0.8333, 0.1667, 0.2327], ["N", 0.1667, 0.6667, 0.247], ["N", 0.3333, 1.0, 0.247], ["N", 0.1667, 0.1667, 0.247], ["N", 0.3333, 0.5, 0.247], ["N", 0.5, 0.8333, 0.247], ["N", 0.5, 0.3333, 0.247], ["N", 0.6667, 0.6667, 0.247], ["N", 0.8333, 1.0, 0.247], ["N", 0.6667, 0.1667, 0.247], ["N", 0.8333, 0.5, 0.247], ["N", 0.0, 0.8333, 0.247], ["N", 1.0, 0.3333, 0.247], ["H", 0.3333, 1.0, 0.2699], ["H", 0.1667, 0.1667, 0.2699], ["H", 0.3333, 0.5, 0.2699], ["H", 0.5, 0.8333, 0.2699], ["H", 0.6667, 0.6667, 0.2699], ["H", 0.6667, 0.1667, 0.2699], ["H", 0.8333, 0.5, 0.2699], ["H", 0.0, 0.8333, 0.2699], ["H", 1.0, 0.3333, 0.2699], ["O", 0.0746, 0.1763, 0.8458], ["N", 0.2037, 0.0214, 0.7864], ["Hf", 0.1665, 0.5081, 0.6949], ["O", 0.5375, 0.9961, 0.8457], ["Hf", 0.845, 0.8453, 0.9338], ["O", 0.2868, 0.6917, 0.7191], ["O", 0.9898, 0.3517, 0.8517], ["Hf", 0.7189, 0.7815, 0.8187], ["O", 0.004, 0.4957, 0.6703], ["O", 0.7457, 0.4404, 0.8523], ["Hf", 0.3324, 0.3353, 0.9314], ["N", 0.8164, 0.8226, 0.7235], ["O", 0.8602, 0.0056, 0.9019], ["O", 0.1371, 0.0155, 0.7219], ["Hf", 0.3683, 0.0193, 0.8574], ["O", 0.4999, 0.1636, 0.719], ["O", 0.785, 0.4774, 0.7787], ["O", 0.0008, 0.7815, 0.7735], ["N", 0.85, 0.5231, 0.9054], ["Hf", 0.3742, 0.1361, 0.7588], ["Hf", 0.0248, 0.99, 0.7616], ["O", 0.5084, 0.1048, 0.7813], ["N", 0.5168, 0.809, 0.8941], ["Hf", 0.3466, 0.0102, 0.9428], ["Hf", 0.8529, 0.4299, 0.8131], ["O", 0.4483, 0.2085, 0.8388], ["Hf", 0.172, 0.3641, 0.8726], ["O", 0.4943, 0.9991, 0.9606], ["O", 0.5176, 0.6684, 0.725], ["Hf", 0.8513, 0.4871, 0.7005], ["O", 0.1721, 0.6678, 0.9078], ["O", 0.6815, 0.6645, 0.9064], ["O", 0.631, 0.6058, 0.8468], ["N", 0.5027, 0.4991, 0.9542], ["Hf", 0.6589, 0.8253, 0.7541], ["N", 0.8452, 0.6733, 0.9563], ["O", 0.1731, 0.8461, 0.9582], ["Hf", 0.172, 0.2072, 0.7019], ["O", 0.2108, 0.7333, 0.7857], ["N", 0.1753, 0.0021, 0.8461], ["Hf", 0.8277, 0.9905, 0.6947], ["O", 0.0306, 0.5069, 0.7294], ["N", 0.3247, 0.1766, 0.673], ["N", 0.9048, 0.794, 0.8373], ["Hf", 0.987, 0.1692, 0.9349], ["O", 0.9671, 0.1173, 0.729], ["Hf", 0.6761, 0.4868, 0.9354], ["N", 0.1723, 0.338, 0.957], ["O", 0.3322, 0.644, 0.6669], ["Hf", 0.4329, 0.4734, 0.7615], ["N", 0.357, 0.3028, 0.7293], ["Hf", 0.9313, 0.1891, 0.8175], ["Hf", 0.3195, 0.7115, 0.8774], ["Hf", 0.1834, 0.5622, 0.8066], ["O", 0.6655, 0.8152, 0.9568], ["O", 0.2557, 0.5565, 0.8478], ["O", 0.8048, 0.1229, 0.7774], ["Hf", 0.6773, 0.9892, 0.8772], ["O", 0.8364, 0.8878, 0.7819], ["N", 0.9691, 0.8182, 0.8993], ["Hf", 0.5206, 0.3954, 0.8569], ["O", 0.3515, 0.6614, 0.9584], ["N", 0.9882, 0.009, 0.9571], ["O", 0.3998, 0.3075, 0.7874], ["Hf", 0.8578, 0.3598, 0.8836], ["N", 0.1609, 0.8395, 0.6711], ["O", 0.5123, 0.4909, 0.6694], ["N", 0.8346, 0.6567, 0.6707], ["N", 0.9934, 0.0111, 0.6715], ["Hf", 0.1732, 0.5117, 0.9375], ["O", 0.8549, 0.1863, 0.9595], ["Hf", 0.1004, 0.8222, 0.8161], ["O", 0.3084, 0.5215, 0.7823], ["Hf", 0.6672, 0.6555, 0.6928], ["O", 0.6388, 0.9588, 0.7218], ["O", 0.7185, 0.1744, 0.8933], ["O", 0.7601, 0.2242, 0.8253], ["O", 0.0715, 0.1645, 0.7886], ["O", 0.3631, 0.9967, 0.9001], ["Hf", 0.3199, 0.9995, 0.692], ["O", 0.298, 0.9272, 0.7351], ["Hf", 0.6213, 0.0476, 0.8027], ["O", 0.0305, 0.5441, 0.9595], ["Hf", 0.0122, 0.6884, 0.9298], ["N", 0.4815, 0.9772, 0.6732], ["O", 0.1671, 0.3432, 0.6698], ["Hf", 0.9629, 0.2957, 0.749], ["N", 0.3199, 0.5129, 0.9055], ["Hf", 0.5089, 0.6751, 0.9288], ["O", 0.3373, 0.1781, 0.9574], ["O", 0.3311, 0.3617, 0.8476], ["Hf", 0.8112, 0.6471, 0.8737], ["Hf", 0.4743, 0.8001, 0.6941], ["O", 0.8069, 0.2887, 0.7237], ["O", 0.5087, 0.3672, 0.9008], ["Hf", 0.9946, 0.8347, 0.6903], ["Hf", 0.5043, 0.3347, 0.6967], ["O", 0.0214, 0.3594, 0.9075], ["O", 0.9696, 0.6875, 0.7224], ["N", 0.0047, 0.3881, 0.7916], ["N", 0.6792, 0.3255, 0.6732], ["Hf", 0.2372, 0.1804, 0.8179], ["O", 0.1658, 0.2145, 0.9022], ["N", 0.6794, 0.5037, 0.7213], ["O", 0.666, 0.3435, 0.9604], ["N", 0.6516, 0.8184, 0.6712], ["Hf", 0.989, 0.97, 0.8656], ["Hf", 0.1542, 0.7297, 0.7437], ["O", 0.0187, 0.6077, 0.8261], ["O", 0.2633, 0.8129, 0.8457], ["O", 0.8032, 0.1353, 0.6703], ["O", 0.1511, 0.366, 0.7256], ["Hf", 0.6562, 0.153, 0.6958], ["Hf", 0.7967, 0.6378, 0.7569], ["N", 0.6284, 0.6364, 0.7774], ["O", 0.5822, 0.8509, 0.7937], ["N", 0.7917, 0.9788, 0.8406]]}, "definitions": "The barrier for holes is the channel's valence edge less the insulator's, and that for electrons is the insulator's conduction edge less the channel's. By our own rule, the glass's valence edge passes over one filled level for every 20 anions, which in oxides usually puts it 0.2 to 0.7 eV under the highest, and with nitrogen can put it further. Its conduction edge passes over up to as many empty levels that are spread over fewer than ten atoms.", "notes_on_the_results": {"known_limit": "Against 12 measured cases on GaN and SiC, ten of this method's conduction edges were within about 0.8 eV, as often high as low. MgO's was about 3 eV too low, and that of an oxide of Al and Ti 1.5 eV too high. So a change in the barrier for electrons between insulators was no better than predicting none. "}, "run_times": ["r²SCAN and HSE06 on the channel's crystal (4 atoms): 11 s on 16 vCPUs (Intel Xeon).", "melt, quench and vibrations of the glass with PET-MAD, 6 runs (104 atoms): 945 to 2,884 s each on 4 vCPUs (AMD EPYC, Intel Xeon).", "r²SCAN relaxation of the glass in the DFT code, 6 runs (104 atoms): 218 to 362 s each on 16 vCPUs (AMD EPYC, Intel Xeon).", "levels of the glass in the DFT code, once with HSE06 and twice with dielectric-dependent PBE0, 6 runs (104 atoms): 527 to 971 s each on 16 vCPUs (AMD EPYC, Intel Xeon).", "melt and quench of the insulator on the channel with PET-MAD, 10 runs (285 atoms): 756 to 2,100 s each on 16 vCPUs (AMD EPYC, Intel Xeon).", "r²SCAN relaxation of the stack in the DFT code, 10 runs (375 atoms): 430 to 848 s each on 16 vCPUs (AMD EPYC, Intel Xeon)."]}